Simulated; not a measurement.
{"material": "amorphous SiO₂/largely crystalline HfO₂ with an oxide layer of 75% Al and 25% Gd", "family": "dipole layers between amorphous silica and largely crystalline hafnia", "design": {"dopant": "Al", "codopant": "Gd", "share": 25}, "added_cations_1e14_per_cm2": {"Al": 5.44, "Gd": 1.81}, "method": "Learned potentials made this structure. NEP89 quenched the two films, and PET-MAD relaxed them, and then, with every mass set to 25 u, melted the middle of the stack at 5000 K, held it at 3200 K for 4.5 ps, cooled it to 1400 K in 9 ps and then to 100 K, and relaxed it. r²SCAN in VASP at 420 eV (PAW, Γ point, dipole correction) then relaxed it for up to 12 steps, towards 0.12 eV/Å. Atoms tagged 0 stayed where the potentials put them, and those tagged 2 moved as one body. A threshold shift is the vacuum step of a blank, which is the same stack with a layer of HfO₂, less this stack's. The learned potential is poor for open 4f shells, so it melted Y in place of Gd, and only the DFT relaxation tells the two apart. There Gd is trivalent, with its 4f electrons held in the core, so their levels are left out of the gap. Our DFT code has no PAW file of Eu, Gd or Yb with 4f in the core, so VASP calculated these cells. The undoped ones are our DFT code's.", "check_against_measurements": "This method missed its check: for six elements, differences between mean shifts were 0.32 V off, where 0.25 was allowed and predicting no change gives 0.44. That supports a large change's direction, and not its size. The other quantities are unchecked. Measured with Al alone, in other stacks: +40 mV for each 10¹⁴/cm² (Suarez-Segovia et al., IEEE Electron Device Letters), and +0.12 V for 0.56 nm of its oxide (Zheng et al., IEEE Transactions on Electron Devices, 2022). Measured with Gd alone, in other stacks: about −0.35 V from a cap of unknown dose, though +0.11 V without the gate's silicon overlayer (Caraveo-Frescas et al., Applied Physics Letters, 2012).", "limits": "There is no silicon channel, gate metal or fixed charge, and the layer was put at the interface by hand. The potentials have no explicit long-range electrostatics. PET-MAD's energies favour large dipoles more than r²SCAN's do, so it probably exaggerates differences between layers. The slab's free faces can set its gap. The melt's height is fixed by an assumed volume for each oxide, which the added thickness mostly repeats.", "note": "This is one small glass. Its step scatters from glass to glass by 0.6 to 1.2 V, depending on the layer, so only the mean of many is a prediction. A state's shares are of its weight inside VASP's PAW spheres, and another division would give other shares.", "zero_of_the_shifts": "The blank only adds HfO₂ to HfO₂, which should shift nothing, yet its vacuum step lies 0.26 ± 0.05 V from that of the stack with no layer, for an unknown cause. So the zero of these shifts is unsure by about that much, and those from the blank were mostly more negative than the measured ones. This layer's mean shift is negative from the blank and positive from the stack with no layer, so the calculation doesn't show which way it moves a threshold.", "threshold_shift_of_all_cells_V": {"mean": -0.094, "standard_error": 0.076, "cells": 127, "mean_from_the_stack_with_no_layer": 0.171}, "r2SCAN": {"vacuum_step_hafnia_less_silica_eV": -0.376, "slab_gap_eV": 3.602, "highest_filled_state_shares": {"Si": 0.0, "O": 0.93, "Hf": 0.06, "Gd": 0.01, "Al": 0.0}, "lowest_empty_state_shares": {"Si": 0.02, "O": 0.2, "Hf": 0.66, "Gd": 0.09, "Al": 0.03}, "threshold_shift_V": -1.23, "largest_force_left_eV_per_angstrom": 0.1, "dopants": {"Al": {"effective_coordination_number": 4.12, "oxygen_bond_angstrom": 1.797, "share_of_its_oxygens_on_Si": 0.33, "share_of_its_oxygens_on_Hf": 0.61}, "Gd": {"effective_coordination_number": 5.51, "oxygen_bond_angstrom": 2.325, "share_of_its_oxygens_on_Si": 0.25, "share_of_its_oxygens_on_Hf": 0.75}}, "Si_O_Si_bridges": 41, "oxygens_on_one_Si": 14, "O_O_bonds": 0}, "structure_from_the_learned_potentials": {"cell_angstrom": [10.5, 10.5, 29.0], "elements": "Si Si O O Si O O Si O Si Si Si O O O O Si Si O O O O Si O O O O O Si O Si O O O O O Si O Si O Si O O O O O O O O O Si O Si Si Si Si O Si O O O O O Si Si O O O O O O Si O Hf O Hf O O O O O O O O O Hf O Hf Hf O O O O O O Hf Hf O Hf Hf O O O O O O Hf Hf O Hf Hf Hf O O Hf O Hf O O Hf O Hf O O Hf Hf O Hf O O O O O O Hf O O O O Hf O Hf O O Gd O Al O Al Al O O O O O O O Al Gd O O Al Al O", "tags": "01100001000110100010110101011010010101101011100000010111000111101101010122212111112121121221121211112112222111212221222222221211222111221122111111111111111111111111", "positions_angstrom": [[4.136, 7.156, 6.473], [8.068, 8.526, 12.262], [7.994, 2.647, 11.595], [8.192, 3.64, 8.792], [0.783, 10.255, 6.125], [3.46, 0.611, 9.157], [5.888, 6.121, 8.692], [1.87, 6.178, 11.29], [10.328, 5.417, 8.07], [1.398, 2.364, 6.619], [1.23, 7.497, 6.044], [5.131, 7.684, 12.004], [8.853, 7.098, 12.471], [1.045, 3.868, 6.195], [2.479, 2.873, 9.905], [9.166, 0.664, 8.99], [3.33, 0.616, 7.55], [4.938, 7.411, 9.089], [4.238, 8.965, 12.499], [4.761, 0.127, 7.011], [5.291, 1.526, 13.457], [7.194, 6.037, 15.17], [5.347, 4.935, 7.67], [3.261, 1.313, 11.807], [4.253, 4.158, 8.579], [6.64, 8.165, 11.557], [7.31, 9.97, 7.226], [1.579, 6.799, 9.847], [9.448, 6.225, 11.238], [4.71, 5.647, 6.354], [8.617, 3.52, 10.353], [0.608, 2.029, 8.0], [0.932, 1.259, 5.49], [0.39, 5.663, 11.728], [3.703, 7.352, 8.032], [3.025, 5.054, 11.085], [5.804, 9.42, 7.295], [4.833, 3.212, 11.087], [6.75, 4.84, 16.207], [8.168, 1.87, 6.845], [10.456, 1.572, 9.395], [9.794, 10.191, 6.722], [9.093, 9.635, 11.78], [10.192, 1.611, 12.754], [1.548, 9.57, 12.481], [0.265, 6.257, 5.601], [1.03, 7.616, 7.674], [5.348, 8.243, 6.226], [2.071, 10.156, 7.144], [5.714, 8.797, 8.798], [7.937, 3.423, 7.218], [10.113, 2.908, 10.222], [8.584, 0.428, 7.469], [2.579, 1.309, 10.331], [3.702, 3.905, 10.101], [2.729, 8.725, 13.125], [6.418, 3.913, 7.041], [10.377, 4.962, 6.508], [2.784, 7.264, 5.616], [4.442, 7.262, 10.595], [2.956, 8.791, 14.722], [8.472, 5.036, 10.867], [7.95, 1.791, 14.183], [0.256, 6.779, 8.839], [4.355, 2.376, 12.429], [5.744, 3.794, 15.481], [2.973, 2.084, 6.92], [9.575, 7.166, 9.882], [0.846, 8.879, 5.274], [2.396, 7.047, 12.651], [8.918, 4.305, 6.263], [8.889, 2.561, 13.012], [3.511, 0.317, 23.662], [10.131, 7.315, 22.198], [5.997, 2.066, 21.898], [0.61, 7.642, 18.474], [5.994, 5.565, 21.905], [4.307, 9.161, 17.549], [5.892, 8.628, 15.491], [8.131, 0.025, 15.983], [7.779, 4.041, 19.629], [4.465, 0.305, 19.723], [0.746, 9.064, 21.906], [2.628, 7.132, 18.501], [0.743, 5.566, 21.912], [6.682, 0.201, 14.496], [7.063, 10.254, 19.1], [2.218, 2.066, 23.29], [5.52, 0.389, 17.922], [8.759, 3.814, 23.667], [8.72, 2.071, 21.703], [6.096, 5.358, 17.58], [9.661, 0.202, 20.104], [3.473, 2.072, 21.706], [2.634, 4.188, 18.717], [10.13, 3.815, 22.195], [3.502, 2.574, 19.429], [7.417, 7.171, 19.448], [4.332, 2.405, 15.502], [0.496, 0.464, 18.652], [5.996, 9.064, 21.903], [5.299, 0.623, 15.827], [9.6, 8.924, 17.901], [3.471, 9.063, 21.71], [3.509, 3.815, 23.665], [8.717, 5.564, 21.71], [2.217, 5.564, 23.295], [3.622, 8.751, 19.487], [4.819, 7.342, 20.096], [8.372, 8.81, 19.641], [2.216, 9.064, 23.293], [8.554, 2.13, 16.389], [8.759, 0.318, 23.657], [8.758, 7.315, 23.668], [7.466, 9.064, 23.291], [3.754, 6.531, 15.814], [10.134, 0.316, 22.19], [6.318, 3.814, 23.716], [3.468, 5.564, 21.708], [7.468, 2.066, 23.287], [3.508, 7.314, 23.663], [4.884, 0.316, 22.192], [6.32, 0.317, 23.716], [1.068, 3.814, 23.722], [6.448, 5.4, 19.572], [7.466, 5.564, 23.293], [8.267, 4.158, 16.348], [2.583, 5.501, 17.342], [1.071, 0.316, 23.716], [1.068, 7.317, 23.726], [6.318, 7.316, 23.719], [2.977, 3.992, 15.905], [4.199, 2.014, 17.582], [1.622, 9.297, 19.132], [4.88, 3.815, 22.191], [8.72, 9.061, 21.708], [5.005, 3.828, 20.09], [9.213, 4.027, 13.584], [0.746, 2.067, 21.903], [4.88, 7.313, 22.192], [0.619, 10.42, 16.673], [3.436, 5.51, 14.069], [10.088, 7.427, 20.059], [1.762, 1.678, 19.333], [7.992, 1.925, 19.587], [9.08, 7.793, 15.544], [9.619, 9.447, 16.029], [6.936, 1.912, 17.568], [1.564, 3.332, 14.965], [4.208, 8.327, 15.925], [4.952, 6.493, 13.096], [2.388, 1.696, 14.849], [7.525, 8.963, 13.74], [1.05, 0.731, 10.283], [3.791, 3.529, 13.493], [10.363, 10.118, 14.429], [1.391, 4.978, 14.296], [7.352, 7.76, 15.137], [9.644, 5.523, 15.051], [9.575, 1.871, 18.033], [0.669, 6.054, 17.062], [0.873, 0.852, 15.222], [10.456, 10.358, 12.654], [0.096, 2.493, 15.54]]}, "structure_after_r2SCAN": {"cell_angstrom": [10.5, 10.5, 29.0], "elements": "Si Si O O Si O O Si O Si Si Si O O O O Si Si O O O O Si O O O O O Si O Si O O O O O Si O Si O Si O O O O O O O O O Si O Si Si Si Si O Si O O O O O Si Si O O O O O O Si O Hf O Hf O O O O O O O O O Hf O Hf Hf O O O O O O Hf Hf O Hf Hf O O O O O O Hf Hf O Hf Hf Hf O O Hf O Hf O O Hf O Hf O O Hf Hf O Hf O O O O O O Hf O O O O Hf O Hf O O Gd O Al O Al Al O O O O O O O Al Gd O O Al Al O", "tags": "01100001000110100010110101011010010101101011100000010111000111101101010122212111112121121221121211112112222111212221222222221211222111221122111111111111111111111111", "positions_angstrom": [[4.136, 7.156, 6.473], [8.02, 8.468, 12.207], [7.946, 2.582, 11.523], [8.192, 3.64, 8.792], [0.783, 10.255, 6.125], [3.46, 0.611, 9.157], [5.888, 6.121, 8.692], [1.851, 6.138, 11.285], [10.328, 5.417, 8.07], [1.398, 2.364, 6.619], [1.23, 7.497, 6.044], [5.087, 7.615, 11.993], [8.828, 7.058, 12.458], [1.045, 3.868, 6.195], [2.461, 2.852, 9.885], [9.166, 0.664, 8.99], [3.33, 0.616, 7.55], [4.938, 7.411, 9.089], [4.206, 8.906, 12.484], [4.761, 0.127, 7.011], [5.313, 1.451, 13.352], [7.108, 6.01, 15.111], [5.347, 4.935, 7.67], [3.236, 1.261, 11.785], [4.253, 4.158, 8.579], [6.6, 8.058, 11.513], [7.31, 9.97, 7.226], [1.571, 6.778, 9.844], [9.427, 6.188, 11.226], [4.71, 5.647, 6.354], [8.6, 3.504, 10.348], [0.608, 2.029, 8.0], [0.932, 1.259, 5.49], [0.366, 5.617, 11.694], [3.703, 7.352, 8.032], [3.006, 5.017, 11.072], [5.804, 9.42, 7.295], [4.819, 3.162, 11.048], [6.63, 4.801, 16.117], [8.168, 1.87, 6.845], [10.449, 1.58, 9.395], [9.794, 10.191, 6.722], [9.038, 9.569, 11.693], [10.119, 1.531, 12.666], [1.497, 9.498, 12.406], [0.265, 6.257, 5.601], [1.03, 7.616, 7.674], [5.348, 8.243, 6.226], [2.071, 10.156, 7.144], [5.714, 8.797, 8.798], [7.937, 3.423, 7.218], [10.111, 2.923, 10.214], [8.584, 0.428, 7.469], [2.558, 1.29, 10.321], [3.688, 3.879, 10.091], [2.678, 8.672, 13.083], [6.418, 3.913, 7.041], [10.377, 4.962, 6.508], [2.784, 7.264, 5.616], [4.4, 7.229, 10.572], [2.878, 8.77, 14.68], [8.431, 5.014, 10.866], [7.879, 1.732, 14.112], [0.256, 6.779, 8.839], [4.347, 2.316, 12.387], [5.568, 3.834, 15.351], [2.973, 2.084, 6.92], [9.56, 7.144, 9.874], [0.846, 8.879, 5.274], [2.371, 7.005, 12.63], [8.918, 4.305, 6.263], [8.827, 2.489, 12.954], [3.357, 0.259, 23.509], [9.977, 7.257, 22.045], [5.843, 2.008, 21.745], [0.485, 7.587, 18.347], [5.84, 5.507, 21.752], [4.199, 9.1, 17.454], [5.808, 8.589, 15.398], [8.053, -0.037, 15.874], [7.684, 4.021, 19.457], [4.352, 0.254, 19.609], [0.592, 9.006, 21.753], [2.492, 7.068, 18.417], [0.589, 5.508, 21.758], [6.587, 0.129, 14.433], [6.935, 10.169, 18.934], [2.064, 2.008, 23.137], [5.391, 0.306, 17.808], [8.605, 3.756, 23.514], [8.566, 2.013, 21.549], [5.979, 5.306, 17.495], [9.529, 0.137, 19.965], [3.319, 2.014, 21.553], [2.504, 4.12, 18.634], [9.976, 3.757, 22.042], [3.384, 2.507, 19.324], [7.283, 7.132, 19.329], [4.245, 2.345, 15.468], [0.37, 0.403, 18.532], [5.842, 9.006, 21.75], [5.184, 0.555, 15.729], [9.494, 8.874, 17.775], [3.317, 9.005, 21.556], [3.355, 3.757, 23.511], [8.563, 5.506, 21.557], [2.063, 5.506, 23.142], [3.474, 8.692, 19.375], [4.674, 7.287, 19.955], [8.252, 8.757, 19.503], [2.062, 9.006, 23.14], [8.458, 2.072, 16.266], [8.605, 0.26, 23.504], [8.604, 7.257, 23.515], [7.312, 9.006, 23.138], [3.668, 6.485, 15.77], [9.98, 0.258, 22.036], [6.164, 3.756, 23.563], [3.314, 5.506, 21.555], [7.314, 2.008, 23.134], [3.354, 7.256, 23.51], [4.73, 0.258, 22.039], [6.166, 0.259, 23.563], [0.914, 3.756, 23.569], [6.345, 5.361, 19.484], [7.312, 5.506, 23.14], [8.13, 4.085, 16.238], [2.476, 5.441, 17.279], [0.917, 0.258, 23.563], [0.914, 7.259, 23.573], [6.164, 7.258, 23.566], [2.901, 3.941, 15.846], [4.11, 1.964, 17.49], [1.49, 9.234, 18.99], [4.726, 3.757, 22.038], [8.566, 9.003, 21.555], [4.903, 3.754, 19.945], [9.16, 3.961, 13.496], [0.592, 2.009, 21.75], [4.726, 7.255, 22.039], [0.54, 10.376, 16.57], [3.429, 5.399, 14.063], [9.956, 7.378, 19.916], [1.662, 1.596, 19.172], [7.831, 1.882, 19.45], [9.003, 7.759, 15.438], [9.546, 9.403, 15.925], [6.812, 1.842, 17.371], [1.506, 3.279, 14.88], [4.128, 8.265, 15.854], [4.906, 6.419, 13.073], [2.334, 1.645, 14.786], [7.446, 8.925, 13.66], [1.032, 0.713, 10.259], [3.738, 3.438, 13.437], [10.295, 10.06, 14.333], [1.392, 4.912, 14.187], [7.275, 7.725, 15.058], [9.582, 5.485, 14.995], [9.46, 1.806, 17.908], [0.573, 5.989, 16.944], [0.809, 0.8, 15.124], [10.404, 10.287, 12.568], [0.031, 2.441, 15.433]]}, "run_times": ["melt and quench of 2 cells with the learned potential PET-MAD, 64 runs (164 atoms): 2,095 to 5,584 s each on 4 vCPUs (AMD EPYC, Intel Xeon).", "r²SCAN relaxation in VASP, 128 runs (164 atoms): 663 to 18,390 s each on 16 vCPUs (AMD EPYC, Intel Xeon).", "HSE06 single point in VASP, 4 runs (164 atoms): 1,049 to 1,639 s each on 16 vCPUs (AMD EPYC, Intel Xeon)."]}